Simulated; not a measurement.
{"property": "adsorption energy", "adsorbate": "O", "adsorbate_name": "oxygen atom", "adsorbate_formula": "O", "surface": "bare anatase TiO₂(101)", "series": ["Adsorption of single atoms on bare anatase TiO₂(101), changing the element", "Adsorption of OHx on bare anatase TiO₂(101), changing the number of H", "Adsorption of O on bare oxides, changing the oxide", "Adsorption of O on bare TiO₂ and SrTiO₃, changing the form and face"], "definition": "The energy of the slab with one adsorbate, less those of the relaxed clean slab and the free adsorbate, so that a negative one means binding. It has no zero-point, thermal or spin–orbit term.", "method": "Plane-wave PAW DFT, with a dipole correction and Gaussian smearing of 0.01 eV, extrapolated to none. r²SCAN+rVV10 relaxed the slabs at a cutoff of 570 eV with the Γ point. rev-vdW-DF2, RPBE-D3, HSE06-D3 and ωB97M-V are self-consistent single points on those structures, at 510 eV (570 for ωB97M-V). D3 is the dftd3 library's, with zero damping for RPBE and Becke–Johnson damping for HSE06. The free adsorbate is in a box, at Γ. The DFT code's cutoffs are the middle of a smooth edge, and its single points have its search for lower electronic states. The slab's runs have no spin, and that with the adsorbate was tested for a magnetic state.", "slab": "The slab was cut from the bulk crystal, with 4 corrugated layers, of which the lowest is held. Its back is bare and relaxed. Its cell has 96 O and 48 Ti, and one adsorbate on one side, which is 0.86 per nm².", "search": "The learned potential PET-MAD with D3 and another learned potential proposed poses from 128 starts and 32 further moves. DFT took a few steps in 18 trials, starting with 0 or 2 unpaired electrons, and went on to relax 4. The search didn't look for reactions with the surface or for sites beneath it, which may lie lower. Starts were put in contact, so a barrier may lie between the gas and a structure here.", "known_errors": "Against 25 measured energies of small molecules on bare MgO, TiO₂ and ZnO, r²SCAN+rVV10 passed our check. It missed them by 0.12 eV on average (20% of their mean), always binding too strongly, and changes between like cases by 0.08 eV (23%). The other methods' errors in the energies were 9% in rev-vdW-DF2, 17% in RPBE-D3, 24% in HSE06-D3 and 19% in ωB97M-V. None of those adsorbates was a radical or a reactive fragment, so this case counts as unchecked. In 76 adsorptions of molecules on silicon and, less often, its oxide and nitride, mostly weak ones, the mean differences from our values corrected to CCSD(T) were 8% (0.05 eV) for r²SCAN+rVV10, 10% for rev-vdW-DF2, 12% for ωB97M-V, 15% for RPBE-D3 and 17% for HSE06-D3. In 70 random cases, two searches that were at least as thorough as this one differed by over 0.05 eV in five (by up to 1.2 eV, or about 50%), and in a sixth only one of them found a minimum with the molecule whole. So a lower structure is missed in a few per cent or more. In 25 cases, 1.3 to 2 times the area moved the energy by 0.02 eV on average (1%), and 0.19 at most. In 27 cases on nine crystalline faces, a slab half as thick again moved it by 0.01 eV on average (1%) and 0.08 at most, but on rutile TiO₂(110) the thickness moved it by up to 0.3 eV (12%).", "adsorption_energy_eV": {"r²SCAN+rVV10": -2.15, "rev-vdW-DF2": -2.46, "RPBE-D3": -1.99, "HSE06-D3": -1.84, "ωB97M-V": -1.87}, "the_same_from_half_of_O2_eV": {"r²SCAN+rVV10": 0.68, "rev-vdW-DF2": 0.62, "RPBE-D3": 0.91, "HSE06-D3": 0.87, "ωB97M-V": 0.81}, "in_r²SCAN+rVV10": {"geometry": {"about": "A bond here is a distance within 0.4 Å of the sum of two covalent radii, or 0.3 Å with H.", "binding": "It is bonded to 1 O and 2 Ti of the surface.", "bonds_to_the_surface": {"adsorbate O to surface Ti (which had bonds to 5 O)": {"ang": [2.01], "bond_index_ICOBI": [0.5]}, "adsorbate O to surface Ti (which had bonds to 6 O)": {"ang": [2.02], "bond_index_ICOBI": [0.51]}, "adsorbate O to surface O (which had bonds to 2 Ti)": {"ang": [1.44], "bond_index_ICOBI": [0.97]}}, "height_of_its_lowest_O_over_the_outermost_O_ang": 0.08, "largest_move_in_the_slab_but_for_H_ang": {"O": 0.73}, "shortest_distance_to_its_periodic_images_ang": 10.25}, "parts_of_the_energy_eV": {"straining_the_slab": 1.5, "joining_the_two_in_those_shapes": -3.65}, "rVV10's_term_within_the_whole_eV": -0.12, "bader_charges_e": {"net_on_the_adsorbate's_atoms": -0.54, "at_its_closest_bonds_before_and_after": {"surface Ti (which had bonds to 5 O)": [2.29, 2.27], "surface Ti (which had bonds to 6 O)": [2.33, 2.32], "surface O (which had bonds to 2 Ti)": [-1.04, -0.54]}}, "shift_of_the_vacuum_level_on_adsorption_eV": -0.04, "moments_muB": {"free_adsorbate": 2.0, "clean_slab": 0.0, "slab_with_the_adsorbate": 0.0, "of_which_on_the_adsorbate_by_hirshfeld": 0.0}, "vibrations": {"about": "Harmonic and unscaled. The slab is fixed but for atoms bonded to the adsorbate (unless 6.5 or more times as heavy as their partner), so some modes are partly the slab's. The zero-point change is with all of it fixed. The adsorbed list has only modes with over 12% of their kinetic energy on the adsorbate. Modes against the surface are rough, and those under 100 cm⁻¹ aren't listed.", "adsorbed_per_cm": [977], "change_of_zero_point_energy_on_adsorption_eV": 0.09}, "other_relaxed_structures": [{"binding": "It is bonded to 1 O and 3 Ti of the surface.", "closest_bonds": ["adsorbate O to surface Ti (which had bonds to 5 O), 2.06 Å", "adsorbate O to surface Ti (which had bonds to 5 O), 2.06 Å"], "energy_from_the_same_zero_eV": -2.01}, {"binding": "It is bonded to 1 O and 1 Ti of the surface.", "closest_bonds": ["adsorbate O to surface Ti (which had bonds to 5 O), 1.85 Å", "adsorbate O to surface O (which had bonds to 2 Ti), 1.45 Å"], "energy_from_the_same_zero_eV": -1.99}], "structure": {"about": "In Å, from the slab's nearest atom, with z along the outward normal.", "cell_ang": [[11.325, 0.0, 0.0], [0.0, 10.247, 0.0], [0.0, 0.0, 30.0]], "adsorbate": ["O -1.44 0.00 0.00"], "nearest_atoms_of_the_slab": ["O 0.00 0.00 0.00", "Ti -0.72 -1.65 -0.90", "Ti -0.72 1.15 -1.50", "O -2.64 1.58 -1.62", "O -2.64 -2.20 -0.71", "O -0.72 -0.73 -2.40", "O -4.46 -0.04 -0.11", "O -0.72 2.91 -0.70", "O 1.20 1.58 -1.62", "O 1.21 -2.20 -0.71", "Ti -4.49 1.13 -1.52", "Ti -4.50 -1.65 -0.96", "Ti -2.62 3.47 -0.97", "O -0.72 1.52 -3.50", "O -0.72 -3.53 -1.48"]}}, "orbital_levels_from_the_vacuum_eV": {"about": "A thin slab's edges differ from a thick crystal's, and may be those of either face. An empty level within 1.2 eV of the vacuum is left out.", "r²SCAN+rVV10": {"clean_slab_over_the_whole_zone": {"highest_filled": -7.73, "lowest_empty": -4.96}, "free_adsorbate": {"highest_filled": -7.89, "lowest_empty": -5.43}, "clean_slab_on_the_mesh": {"highest_filled": -7.85, "lowest_empty": -4.96}, "with_the_adsorbate_on_the_mesh": {"highest_filled": -7.65, "lowest_empty": -4.91, "shares_of_those_on_the_adsorbate": [0.18, 0.0]}}, "HSE06": {"clean_slab_over_the_whole_zone": {"highest_filled": -8.46, "lowest_empty": -4.55}, "free_adsorbate": {"highest_filled": -9.06, "lowest_empty": -4.72}, "clean_slab_on_the_mesh": {"highest_filled": -8.58, "lowest_empty": -4.55}, "with_the_adsorbate_on_the_mesh": {"highest_filled": -8.4, "lowest_empty": -4.51, "shares_of_those_on_the_adsorbate": [0.15, 0.0]}}}, "runs_below": "They are those on the slab with its adsorbate, and any that ran out of memory. The references' had like inputs, and are left out with their warnings. The first steps were stopped after six on purpose, which the DFT code can call a failure.", "run_times": ["relaxations with a learned potential, and not DFT, 2 runs (145 atoms): 1 to 11 s each on one shared H100.", "anneals by molecular dynamics, and relaxations with a learned potential, and not DFT (145 atoms): 39 s on one shared H100.", "search for poses with the learned potential PET-MAD-S 1.6.0 and D3 (145 atoms): 722 s on 16 vCPUs (AMD EPYC).", "r²SCAN+rVV10 first steps from several poses in the DFT code, 5 runs (145 atoms): 191 to 442 s each on 8 vCPUs (AMD EPYC).", "r²SCAN+rVV10 forces at displaced structures, for vibrations, in the DFT code (145 atoms): 543 s on 8 vCPUs (AMD EPYC).", "r²SCAN+rVV10 single point, 3 runs (145 atoms): 143 to 197 s each on 8 vCPUs (AMD EPYC).", "rev-vdW-DF2 and RPBE single points (145 atoms): 35 s on 8 vCPUs (AMD EPYC).", "HSE06 single point (145 atoms): 19 s on one H100.", "ωB97M-V single point (145 atoms): 25 s on one H100."]}